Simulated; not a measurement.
{"formula": "InSn2Te4", "space_group": "I-42d", "property": "Bader charges", "method": {"name": "r²SCAN+rVV10, with Bader's analysis of the density", "program": "our DFT code", "known_error": "In our tests on over 100 crystals, our DFT code's and VASP's mean charges of an element differed by 0.01 e in the median, and by about 0.3 e at most, in perchlorates, where our DFT code's match a calculation with all the electrons."}, "notes": ["A Bader charge is not an oxidation state: in a salt it's usually smaller, and in an alloy it also counts how the atoms share the space.", "Our own script averages the atoms' charges, and gives any maximum of the density on a bond between two like atoms of a non-metal or metalloid to those atoms.", "Electrons between the atoms, as in an electride, count as an atom's unless the density has a maximum there.", "The values leave out spin–orbit coupling."], "structure": {"cell": {"a": 10.503, "c": 8.579}, "sites": [["In", "4a", 0, 0, 0], ["Sn", "8d", 0.2652, 0.25, 0.125], ["Te", "16e", 0.0383, 0.2519, 0.8799]], "relaxed_in": "r²SCAN+rVV10", "starting_structure": "a calculated one from the Alexandria database"}, "values": {"mean_charges_e": {"In": 0.83, "Sn": 0.75, "Te": -0.58}, "mean_basin_volumes_Å3": {"In": 23.1, "Sn": 23.8, "Te": 41.5}}, "ground_state": {"method": "r²SCAN+rVV10", "program": "our DFT code", "energy_above_hull_meV_per_atom": 56, "magnetic_order": "none"}, "run_times": {"this_property": ["Our DFT code, r²SCAN+rVV10 single point with Bader charges (14 atoms, 192 k-points): 30 s on 16 vCPUs (AMD EPYC)."]}}